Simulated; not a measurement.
{"formula": "Cs2AgIrF6", "space_group": "Fm-3m", "property": "orbital make-up of the electronic states", "method": {"name": "r²SCAN, with Löwdin's projections of the states", "program": "our DFT code", "known_error": "In our tests on 61 crystals, our DFT code and VASP agreed within 0.05 eV on a centre and 1 point on a share nine times in ten, but another choice of orbitals often changes a share by 10 to 60% of itself, and typically moves a centre by 0.1 eV, or by 0.3 for an early metal's d and 0.7 for a metal's p."}, "notes": ["Our DFT code projects the states on free atoms' orbitals, made orthogonal by Löwdin's method, and our own script averages over energy, so counts and shares are approximate.", "A shell's centre is the mean energy of the middle 80% of its filled states, over all its element's atoms, and its marks are the means around their 10% and 90% points. Its count includes its share of the bonds, so a formally empty shell has one too.", "What a shell has below the lowest energy that is counted, as in the 2s bands of N, O and F, is left out, so its count can be short.", "Energies are from the valence-band top, and states are counted down to −12 eV, or −17 for Cs 5p. A shell may have gaps between its marks, so its centre is a mean and needn't be a level. Weight in a distant band can pull a mark far out, and the centre too.", "The shares of the highest filled and the lowest empty state are means over any states that are degenerate with them. Those within 0.3 eV can differ, since a flatter band nearby can outweigh that state.", "The empty d shell of Cs isn't projected on, so the other atoms' shares take in part of that weight.", "These states are calculated without spin–orbit coupling, which would split Cs 5p and Ir 5d.", "The remaining notes are on the crystal's structure and ground state.", "r²SCAN puts Cu's and Ag's filled d levels too high, so such a compound's gap is typically 1 to 2 eV too narrow, and can close.", "With spin–orbit coupling a gap in r²SCAN is usually too narrow, so it needn't be nearer the real one than the gap without."], "caution": "Some of these results are doubtful; see the notes after them.", "values": {"filled_shells": {"Cs 5p": {"electrons_per_atom": 5.9, "centre_eV": -7.49, "lower_mark_eV": -7.9, "upper_mark_eV": -5.7}, "Ag 4d": {"electrons_per_atom": 9.9, "centre_eV": -2.14, "lower_mark_eV": -3.8, "upper_mark_eV": -1.6}, "Ir 5d": {"electrons_per_atom": 7.0, "centre_eV": -1.66, "lower_mark_eV": -6.5, "upper_mark_eV": 0.0}, "F 2p": {"electrons_per_atom": 5.7, "centre_eV": -4.81, "lower_mark_eV": -6.8, "upper_mark_eV": -3.1}}, "shares_within_0.3_eV_of_the_valence_band_top_percent": {"Ir 5d": 76, "F 2p": 22, "Ag 4d": 1, "the rest": 1}, "shares_within_0.3_eV_of_the_conduction_band_bottom_percent": {"Ir 5d": 50, "F 2p": 9, "the rest": 41}, "shares_of_the_highest_filled_state_percent": {"Ir 5d": 77, "F 2p": 23}, "shares_of_the_lowest_empty_state_percent": {"Ir 5d": 50, "F 2p": 6, "the rest": 44}}, "structure": {"cell": {"a": 8.898}, "sites": [["Cs", "8c", 0.25, 0.25, 0.25], ["Ag", "4a", 0, 0, 0], ["Ir", "4b", 0.5, 0.5, 0.5], ["F", "24e", 0.272, 0, 0]], "relaxed_in": "r²SCAN", "starting_structure": "a calculated one from the Alexandria database"}, "ground_state": {"method": "r²SCAN", "program": "our DFT code", "energy_above_hull_meV_per_atom": 37, "magnetic_order": "none"}, "notes_on_the_results": {"notes": ["The highest energy at which Cs 5p holds most of the states is −7.11 eV, with no empty range between that and the next filled states.", "The rest of the states lies in shells that aren't named, such as most elements' outer s, or in no orbital, as between the atoms. At the conduction-band bottom it is so large that the named shells are a poor description. Most metals' empty p shells aren't projected on, so their neighbours' counts and shares take in part of that weight."]}, "run_times": {"this_property": ["Our DFT code, r²SCAN single point with density of states (10 atoms, 5×5×5 k-mesh, 11×11×11 k-mesh for the density of states): 9 s on 16 vCPUs (Intel Xeon)."]}}